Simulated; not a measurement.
{"formula": "PbTe0.743Se0.257", "space_group": "Fm-3m", "property": "random alloy", "of": {"alloy": "PbTe1-xSex", "x": 0.257}, "method": {"name": "r²SCAN+rVV10 on a special quasirandom cell of 70 atoms, at 0 K and without the entropy of mixing; the gap is HSE06's without spin–orbit coupling, self-consistent on one k-point, plus what a dense mesh adds in the end members, and with degenerate band edges averaged", "program": "The DFT code, and icet 4.0 for the arrangement", "known_error": "In our tests on 56 compounds of Tl, Pb or Bi, HSE06 without spin–orbit coupling missed the measured gap by 0.5 eV on average, and was usually too wide; in 15 alloys, mostly of tetrahedral semiconductors, its bowing was 0.2 eV off on average."}, "notes": ["The distances are means over each shared site's 6 nearest atoms.", "The formation energy is relative to fcc Pb, trigonal Se and trigonal Te.", "Our list of phases has no other structure of this formula, so none was compared."], "values": {"band_gap_eV": 1.0, "band_gap_with_spin_orbit_eV": null, "gap_type": "direct", "valence_top_at": "L", "conduction_bottom_at": "L", "bowing_at_this_x_eV": 0.21, "end_members_gaps_in_this_structure_eV": {"PbTe": 1.15, "PbSe": 0.72}, "mixing_energy_meV_per_atom": 11.1, "interaction_parameter_eV_per_shared_site": 0.116, "formation_energy_eV_per_atom": -0.525, "density_g_per_cm3": 8.16, "volume_Å3_per_atom": 32.81, "volume_above_vegards_law_percent": 0.1, "mean_nearest_neighbour_distances_Å": {"Pb–Te": 3.23, "Pb–Se": 3.12}}, "structure": {"cell": {"a": 6.403}, "sites": [["Pb", "4a", 0, 0, 0], [{"Te": 0.743, "Se": 0.257}, "4b", 0.5, 0.5, 0.5]], "relaxed_in": "r²SCAN+rVV10", "starting_structure": "one between the relaxed PbTe and PbSe, both begun in the structure of PbTe, which is a measured one from the Crystallography Open Database"}, "ground_state": {"method": "r²SCAN+rVV10", "program": "dft", "energy_above_hull_meV_per_atom": 11}, "notes_on_the_results": {"notes": ["The gap with spin–orbit coupling has no value, since the coupling may have inverted r²SCAN+rVV10's bands, whose gap is 0.85 eV without it. Taken as it stands, the coupling's change of −0.75 eV would give 0.25 eV.", "The structure is the supercell's average, in PbTe's symmetry, and the atoms lie up to 0.21 Å from its sites. A learned potential took the relaxation's first steps, and DFT finished it."]}, "run_times": {"this_property": ["r²SCAN+rVV10 single point, 7 runs (2 atoms): from 2 s (9×9×9 k-mesh) to 8 s (8×8×8 k-mesh) on 4 vCPUs, summing to 35 s.", "r²SCAN+rVV10 relaxation, 2 runs (2 atoms): 10 s (5×5×5 k-mesh, 5 steps) and 12 s (7×7×7 k-mesh, 4 steps) on 4 vCPUs (Intel Xeon).", "r²SCAN+rVV10 relaxation (70 atoms, 2×2×2 k-mesh, 6 steps): 11 min on 16 vCPUs (AMD EPYC).", "r²SCAN+rVV10 single point with band energies, 6 runs (2 atoms): from 2 s (5×5×5 k-mesh, bands at 47 k-points) to 8 s (5×5×5 k-mesh, bands at 13 k-points) on 4 vCPUs, summing to 23 s.", "r²SCAN+rVV10 single point with band energies (70 atoms, 1 k-point, bands at 4 k-points): 3.7 min on 16 vCPUs (AMD EPYC).", "r²SCAN+rVV10+SOC single point with band energies, 4 runs (2 atoms): from 11 s (35 k-points, bands at 2 k-points) to 38 s (5×5×5 k-mesh, with a search for the band edges) on 4 vCPUs (Intel Xeon), summing to 76 s.", "r²SCAN+rVV10+SOC single point with band energies (70 atoms, 1 k-point, bands at 1 k-point): 71 min on 16 vCPUs (Intel Xeon).", "The learned potential PET-MAD, first guess at the structure, which DFT may not use (2 atoms): 8 s on 4 vCPUs (Intel Xeon).", "The learned potential PET-MAD, relaxations of the shaken end members, with the choice of their supercell (70 atoms): 19 s on 4 vCPUs (Intel Xeon).", "HSE06 single point with band energies, 4 runs (2 atoms, bands at 2 k-points): from 6 s (6×6×6 k-mesh) to 11 s (35 k-points) on 16 vCPUs (AMD EPYC), summing to 35 s.", "icet and the learned potential PET-MAD, search for a special quasirandom structure, and its relaxation to start DFT from (70 atoms): 24 s on 4 vCPUs (AMD EPYC).", "HSE06 single point with unfolded bands (70 atoms, 1 k-point, bands at 1 k-point): 6.4 min on 32 vCPUs (AMD EPYC).", "Together these used 27 vCPU-hours.", "Of these, the runs added for a random alloy's supercell used 26 vCPU-hours.", "Its runs, timed or not, include those on its pure end members."]}}